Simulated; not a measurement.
{"subject": "A step of wet etching: the Ta–O bond of TaO(OH)₂–OTaO(OH)₂, attacked in water by F⁻, with 2 further water molecules", "context": "The cluster is a free molecule that stands for one site of Ta₂O₅, with no lattice to hold it. A metal starts with at most four neighbours here, fewer than it has in many solids, and so may react far more easily than its film. Its levels include its uptake of water, which is taken to be fast, so they aren't like for like with a nonmetal's. It can take up only the case's own few waters, which it shares with any second metal, so it may still have too few. The etchant is met in ammonium fluoride and buffered HF. Clusters and etchants are crossed systematically, so this needn't be a workable etch, and one step's rate isn't a film's etch rate.", "cluster_smiles": "[O]=[Ta]([OH])([OH])[O:2][Ta:1](=[O])([OH])[OH]", "etchant_smiles": "[F-:3]", "numbered_atoms": "1 is the centre, 2 leaves it, and 3 or an atom like it attacks. Protons on N, O, S and halogens are free to move, so the names are of the starting forms.", "total_charge": -1, "method": {"search": "A learned potential (OrbMol-v2), with a correction for the solvent that we fitted to DFT, searched at random for the complexes, intermediates and saddles, with protons passing directly or by way of the other molecules. It kept only paths on which the named etchant breaks the named bond, though a water may bind the centre too, and which leave the cluster's other bonds whole. So an attack by another of the molecules, on another bond or on a capping group may be faster. It also left out structures with a further bridge to a metal, which can be much lower. Most of that search ran on a quicker network that we taught to copy the potential, which then refined the lowest. A second search tried more of the waters on each metal, and other ways of sharing them and their protons, at the minima and saddles of the likelier paths, and a third did so again at those that then seemed to decide the barrier. DFT converged those that seemed clearly lower, and ωB97M-V chose among them. B3LYP-D4 binds each of a metal's ligands about 10 kJ/mol more weakly than ωB97M-V. That, and its liking for H₃O⁺, were then allowed for in choosing those forms, the paths and the side wells. All structures are closed shells, so no path by way of radicals, or of the solid's own electrons and holes, was searched.", "structures_and_vibrations": "B3LYP-D4 in PySCF, in a C-PCM continuum of water with SMD's radii (but at least 2 Å for metals), then converged the lowest candidates, followed each saddle downhill to both its ends by relaxations in short steps, and gave the vibrations, by differences of its forces. Its basis is def2-SVP on H to F, and def2-TZVP on heavier atoms without the main groups' f functions, with diffuse functions on N, chalcogens and halogens. Every structure, vibration and energy here is from DFT or beyond. ", "energies": "Final energies are single points by PySCF, in the def2-TZVPD basis with density fitting, in SMD's continuum of water at 25 °C, with SMD18's radii for Br and I and at least 2 Å for each metal. Elements past Kr have def2's scalar-relativistic core potentials, and there is no other relativity, no spin–orbit coupling and no counterpoise correction. The second continuum is C-PCM, with 1.2 times the van der Waals radii (1.32 Å for H, and at least 2.4 Å for metals) and no surface tensions. The values in a vacuum are on the same structures. There most ions with two or more negative charges don't bind their last electrons, which only the basis holds in. CCSD(T) is a composite estimate of its basis limit in a vacuum, with ωB97M-V's solvation energy added: Hartree–Fock in quadruple zeta, MP2's correlation extrapolated from triple and quadruple zeta (both by PySCF), and Psi4's DLPNO-CCSD(T) less its local MP2 in triple zeta, with its normal cut-offs, but for a tight one on pairs and looser ones on triples. The bases are jun-cc-pV(n+d)Z for H, B to F and Al to Cl, cc-pwCVnZ for the d block, and aug-cc-pwCVnZ less its highest diffuse shell for the heavier p block, with core potentials from Cu on. The d block's outer cores and the heavier p block's d shells are correlated, and other cores are frozen. On 14 small reactions of ours, the local approximation was 0.014 eV (0.6% of their mean size) from canonical CCSD(T) on average, and at most 0.04 eV (3%), and bound every complex a little too weakly.", "charges_and_bond_orders": "Charges, Wiberg's bond orders (both in intrinsic atomic orbitals) and frontier levels are ωB97M-V's in SMD. Atoms are numbered by their lines in that point's own structure, and angles are in degrees.", "free_energies": "A free energy adds to each method's energy the zero-point and thermal terms of a rigid rotor and harmonic oscillator, with Grimme's free-rotor entropy for soft modes, at 1 mol/L. Each state is the lowest arrangement that was found for it, with no symmetry number or entropy of conformers, so values are for one bond. Changes of conformer and of hydrogen bonds, the moves of protons away from an intermediate's centre or within the reactants' and products' complexes, and a metal's uptake of water are all taken to be fast.", "barriers_and_rates": "The barrier is the largest rise in free energy along the path, from the separate reactants, their complex, or any intermediate that is reached before that rise's top. B3LYP-D4, with estimated thermal terms, judges which minima off the path are so reached. But where such a minimum seemed deep enough to raise the barrier, and its way in lay within about 30 kJ/mol of that top, ωB97M-V at 25 °C settles it for all methods. Every method's barrier is along the path that is lowest by ωB97M-V, which needn't be its own lowest. Rates are Eyring's, with no tunnelling or recrossing. The continuum is that of pure water at 25 °C at every temperature, which is a rough stand-in for a hot or concentrated bath, and its own entropy is counted in the energy. Bringing molecules together costs a gas's entropy here, so a barrier from the separate reactants probably grows too fast with temperature, by roughly 15 kJ/mol in 100 K, and these rates give no reliable activation energy."}, "known_errors": "These calculations missed their check against measurements, in every method. On 31 measured rates of molecules in water, ωB97M-V's barriers are 13 kJ/mol (17%) off on average, which is over a hundredfold in rate. It orders 49 of 53 clearly different pairs of molecules' rates rightly, but its differences are about as far off as the measured ones are large. Against 19 etch rates of Si, Ge and their compounds, each taken as one site's barrier, it's 27 kJ/mol (30%) off, and orders only 16 of 21 clear pairs rightly, so it doesn't predict selectivities. Its 22 activation energies are 30 kJ/mol (51%) too low on average. No molecule tested an oxidation, fluoride's attack on Si, or any bond of Si or Ge but Si–O, and nothing tested HfO₂, ZrO₂, a low-k film or any III–V compound but AlN. For metals, ωB97M-V's barriers are 15 kJ/mol (29%) too low on average for eight exchanges on dissolved Al and Ga. Against nine etch rates of metals' oxides they are 44 (54%) too low, and order only 8 of 14 clear pairs rightly. In our own tests, three new searches in place of the one, with an earlier and less thorough way of following them up, moved 102 barriers by 4 kJ/mol (6%) on average, 13 of them by over 10, and by at most 26. Converging and vibrating the structures again in a triple-zeta basis on every atom moved 21 smaller cases' barriers by 1.2 kJ/mol (1.4%) on average, and by at most 4. The forces leave out the grid's response. Adding it, on a finer grid, moved 34 structures' free energies by 0.3 kJ/mol on average (0.4% of a typical barrier), and by at most 3.", "separate_reactants": {"about": "The zero of every level is the cluster alone at 1 mol/L, and the etchant together with its waters at 1 mol/L, each in the continuum. Its metal has taken up no more water there, so the other levels include any that it then binds.", "cluster": {"centre": "Ta6", "centre's_charge": 2.02, "centre's_neighbours": [{"atoms": "Ta6–O5", "group": "O(Ta), which leaves", "length_ang": 1.925, "bond_order": 0.86, "charge": -0.82, "hydrogen_bonds_accepted": 0}, {"atoms": "Ta6–O7", "group": "O", "length_ang": 1.758, "bond_order": 1.72, "charge": -0.82, "hydrogen_bonds_accepted": 0, "angle_from_the_leaving_atom": 108}, {"atoms": "Ta6–O8", "group": "OH", "length_ang": 1.923, "bond_order": 0.92, "charge": -0.82, "hydrogen_bonds_accepted": 0, "angle_from_the_leaving_atom": 110}, {"atoms": "Ta6–O9", "group": "OH", "length_ang": 1.923, "bond_order": 0.91, "charge": -0.82, "hydrogen_bonds_accepted": 0, "angle_from_the_leaving_atom": 110}], "highest_filled_eV": -11.182, "lowest_empty_eV": 0.544}, "etchant_with_its_waters": {"molecules": "F⁻ + 2 H₂O", "highest_filled_eV": -10.877, "imaginary_modes_counted_as_real_per_cm": ["32i"]}}, "mechanism": "binding first: the metal takes a new group, beside its waters or in place of one, and the bond breaks afterwards", "lowest_path_found": [{"point": "the reactants' complex", "molecules": "Ta₂H₈O₉ + F⁻", "free_energy_at_25_C_kJ_per_mol": {"ωB97M-V": -52.5, "PBE0-D3(BJ)": -47.5, "r²SCAN-D4": -62.0, "LC-ωPBE-D3(BJ)": -51.1, "ωB97M-V in C-PCM": -88.6}, "energy_without_thermal_terms_by_ωB97M-V_kJ_per_mol": -116.6, "centre": "Ta6", "centre's_charge": 1.95, "centre's_neighbours": [{"atoms": "Ta6–O5", "group": "O(Ta), which leaves", "length_ang": 1.944, "bond_order": 0.83, "charge": -0.85, "hydrogen_bonds_accepted": 0}, {"atoms": "Ta6–O7", "group": "O", "length_ang": 1.773, "bond_order": 1.65, "charge": -0.85, "hydrogen_bonds_accepted": 0, "angle_from_the_leaving_atom": 107}, {"atoms": "Ta6–O8", "group": "OH", "length_ang": 1.971, "bond_order": 0.81, "charge": -0.86, "hydrogen_bonds_accepted": 0, "angle_from_the_leaving_atom": 150}, {"atoms": "Ta6–O9", "group": "OH", "length_ang": 2.019, "bond_order": 0.66, "charge": -0.84, "hydrogen_bonds_accepted": 1, "angle_from_the_leaving_atom": 86}, {"atoms": "Ta6–O12", "group": "OH₂", "length_ang": 2.102, "bond_order": 0.49, "charge": -0.77, "hydrogen_bonds_accepted": 0, "angle_from_the_leaving_atom": 83}], "imaginary_modes_counted_as_real_per_cm": ["19i"]}, {"point": "saddle 1", "what": "Between the two ends of its descents, Ta6–F10 forms.", "unstable_mode_per_cm": "74i", "that_mode_mostly_changes": ["Ta6–F10"], "free_energy_at_25_C_kJ_per_mol": {"ωB97M-V": -41.2, "PBE0-D3(BJ)": -27.1, "r²SCAN-D4": -46.7, "LC-ωPBE-D3(BJ)": -34.0, "ωB97M-V in C-PCM": -77.0}, "energy_without_thermal_terms_by_ωB97M-V_kJ_per_mol": -116.0, "centre": "Ta6", "centre's_charge": 1.98, "centre's_neighbours": [{"atoms": "Ta6–O5", "group": "O(Ta), which leaves", "length_ang": 1.884, "bond_order": 1.02, "charge": -0.84, "hydrogen_bonds_accepted": 0}, {"atoms": "Ta6–O8", "group": "OH", "length_ang": 1.949, "bond_order": 0.85, "charge": -0.86, "hydrogen_bonds_accepted": 0, "angle_from_the_leaving_atom": 116}, {"atoms": "Ta6–O9", "group": "O", "length_ang": 1.784, "bond_order": 1.55, "charge": -0.85, "hydrogen_bonds_accepted": 1, "angle_from_the_leaving_atom": 105}, {"atoms": "Ta6–F10", "group": "F", "length_ang": 2.915, "bond_order": 0.07, "charge": -0.71, "hydrogen_bonds_accepted": 1, "angle_from_the_leaving_atom": 76}, {"atoms": "Ta6–O12", "group": "OH", "length_ang": 1.924, "bond_order": 0.93, "charge": -0.81, "hydrogen_bonds_accepted": 0, "angle_from_the_leaving_atom": 108}]}, {"point": "intermediate 1", "what": "an intermediate with the bond whole, and a new group other than water on the metal", "molecules": "Ta₂H₈O₉F⁻", "free_energy_at_25_C_kJ_per_mol": {"ωB97M-V": -96.1, "PBE0-D3(BJ)": -76.1, "r²SCAN-D4": -96.4, "LC-ωPBE-D3(BJ)": -88.8, "ωB97M-V in C-PCM": -136.6}, "energy_without_thermal_terms_by_ωB97M-V_kJ_per_mol": -181.4, "centre": "Ta6", "centre's_charge": 1.92, "centre's_neighbours": [{"atoms": "Ta6–O5", "group": "O(Ta), which leaves", "length_ang": 1.937, "bond_order": 0.85, "charge": -0.85, "hydrogen_bonds_accepted": 0}, {"atoms": "Ta6–O7", "group": "O", "length_ang": 1.776, "bond_order": 1.67, "charge": -0.83, "hydrogen_bonds_accepted": 0, "angle_from_the_leaving_atom": 102}, {"atoms": "Ta6–O8", "group": "OH", "length_ang": 1.963, "bond_order": 0.84, "charge": -0.84, "hydrogen_bonds_accepted": 0, "angle_from_the_leaving_atom": 99}, {"atoms": "Ta6–O9", "group": "OH₂", "length_ang": 2.232, "bond_order": 0.33, "charge": -0.73, "hydrogen_bonds_accepted": 0, "angle_from_the_leaving_atom": 81}, {"atoms": "Ta6–F10", "group": "F", "length_ang": 1.979, "bond_order": 0.59, "charge": -0.6, "hydrogen_bonds_accepted": 0, "angle_from_the_leaving_atom": 152}, {"atoms": "Ta6–O12", "group": "OH₂", "length_ang": 2.391, "bond_order": 0.21, "charge": -0.76, "hydrogen_bonds_accepted": 0, "angle_from_the_leaving_atom": 80}]}, {"point": "saddle 2", "what": "Between the two ends of its descents, Ta6–O5 breaks.", "unstable_mode_per_cm": "68i", "that_mode_mostly_changes": ["O5–Ta6"], "free_energy_at_25_C_kJ_per_mol": {"ωB97M-V": -55.4, "PBE0-D3(BJ)": -39.8, "r²SCAN-D4": -57.3, "LC-ωPBE-D3(BJ)": -48.6, "ωB97M-V in C-PCM": -93.5}, "energy_without_thermal_terms_by_ωB97M-V_kJ_per_mol": -131.6, "note": "By ωB97M-V, with the thermal terms, it lies under a neighbouring minimum, and so is no barrier from that side.", "centre": "Ta6", "centre's_charge": 1.97, "centre's_neighbours": [{"atoms": "Ta6–O5", "group": "O(Ta), which leaves", "length_ang": 3.074, "bond_order": 0.06, "charge": -0.81, "hydrogen_bonds_accepted": 1}, {"atoms": "Ta6–O7", "group": "OH", "length_ang": 1.973, "bond_order": 0.81, "charge": -0.87, "hydrogen_bonds_accepted": 0, "angle_from_the_leaving_atom": 63}, {"atoms": "Ta6–O8", "group": "OH", "length_ang": 2.031, "bond_order": 0.64, "charge": -0.86, "hydrogen_bonds_accepted": 1, "angle_from_the_leaving_atom": 89}, {"atoms": "Ta6–O9", "group": "OH", "length_ang": 2.032, "bond_order": 0.63, "charge": -0.86, "hydrogen_bonds_accepted": 1, "angle_from_the_leaving_atom": 78}, {"atoms": "Ta6–F10", "group": "F", "length_ang": 1.973, "bond_order": 0.61, "charge": -0.59, "hydrogen_bonds_accepted": 0, "angle_from_the_leaving_atom": 78}, {"atoms": "Ta6–O12", "group": "O", "length_ang": 1.766, "bond_order": 1.69, "charge": -0.82, "hydrogen_bonds_accepted": 0, "angle_from_the_leaving_atom": 165}]}, {"point": "the products' complex", "molecules": "TaH₅O₅ + TaH₃O₄F⁻", "free_energy_at_25_C_kJ_per_mol": {"ωB97M-V": -52.8, "PBE0-D3(BJ)": -42.2, "r²SCAN-D4": -57.3, "LC-ωPBE-D3(BJ)": -48.1, "ωB97M-V in C-PCM": -80.4}, "energy_without_thermal_terms_by_ωB97M-V_kJ_per_mol": -130.2, "centre": "Ta6", "centre's_charge": 1.99, "centre's_neighbours": [{"atoms": "Ta6–O5", "group": "OH(Ta), which leaves", "length_ang": 3.739, "bond_order": 0, "charge": -0.84, "hydrogen_bonds_accepted": 0}, {"atoms": "Ta6–O7", "group": "O", "length_ang": 1.774, "bond_order": 1.66, "charge": -0.85, "hydrogen_bonds_accepted": 0}, {"atoms": "Ta6–O8", "group": "OH", "length_ang": 1.943, "bond_order": 0.88, "charge": -0.86, "hydrogen_bonds_accepted": 0}, {"atoms": "Ta6–O9", "group": "OH", "length_ang": 2.024, "bond_order": 0.65, "charge": -0.88, "hydrogen_bonds_accepted": 1}, {"atoms": "Ta6–F10", "group": "F", "length_ang": 1.982, "bond_order": 0.59, "charge": -0.6, "hydrogen_bonds_accepted": 0}, {"atoms": "Ta6–O12", "group": "OH", "length_ang": 2.029, "bond_order": 0.64, "charge": -0.85, "hydrogen_bonds_accepted": 1}]}], "barrier": {"at_25_C_kJ_per_mol": {"ωB97M-V": 43.3, "PBE0-D3(BJ)": 36.3, "r²SCAN-D4": 39.1, "LC-ωPBE-D3(BJ)": 40.7, "ωB97M-V in C-PCM": 56.2}, "range_over_the_methods_kJ_per_mol": 19.9, "that_range_as_percent_of_ωB97M-V's_barrier": 46, "by_ωB97M-V_it_runs": "from intermediate 1 to the products' complex", "its_parts_by_ωB97M-V_kJ_per_mol": {"energy_in_a_vacuum": 25.0, "the_continuum": 26.3, "zero_point_energy": -5.7, "thermal_enthalpy": 0.6, "minus_T_times_entropy": -2.9}, "the_same_rise_by_the_structures'_B3LYP-D4_kJ_per_mol": 35.1}, "rates": [{"celsius": 25, "barrier_by_ωB97M-V_kJ_per_mol": 43.3, "log10_of_the_rate_per_second_with_1_mol_per_L_of_etchant": {"ωB97M-V": 5.2, "PBE0-D3(BJ)": 6.4, "r²SCAN-D4": 5.9, "LC-ωPBE-D3(BJ)": 5.7, "ωB97M-V in C-PCM": 2.9}}, {"celsius": 80, "barrier_by_ωB97M-V_kJ_per_mol": 43.2, "log10_of_the_rate_per_second_with_1_mol_per_L_of_etchant": {"ωB97M-V": 6.5, "PBE0-D3(BJ)": 7.5, "r²SCAN-D4": 7.1, "LC-ωPBE-D3(BJ)": 6.9, "ωB97M-V in C-PCM": 4.6}}], "net_reaction": {"about": "That bond's reaction with the neutral reagent, between separate molecules in the continuum with no explicit water, each at 1 mol/L but for water, which is pure. Against eight measured equilibria, ωB97M-V's net reactions are 28 kJ/mol (109%) too favourable for the four in which HF replaces a borate's OH, and 6 (47%) off on average for the rest. Against the NBS tables (Wagman et al., J. Phys. Chem. Ref. Data 11, Suppl. 2, 1982), ωB97M-V in SMD hydrates a lone HF 14 kJ/mol (43%) too weakly, and a water 4 kJ/mol (16%) too strongly, which by itself makes the side with HF too high.", "smiles": "F + [O]=[Ta]([OH])([OH])[O][Ta](=[O])([OH])[OH] >> [O]=[Ta]([OH])([OH])[F] + [O]=[Ta]([OH])([OH])[OH]", "free_energy_at_25_C_kJ_per_mol": {"ωB97M-V": -27.2, "PBE0-D3(BJ)": -24.6, "r²SCAN-D4": -29.8, "LC-ωPBE-D3(BJ)": -27.6, "CCSD(T)": -17.4, "ωB97M-V in C-PCM": -20.1}, "energy_without_thermal_terms_by_ωB97M-V_kJ_per_mol": -15.5}, "other_saddles_or_held_points": {"about": "These are the structures' own B3LYP-D4 energies, with no thermal terms, above the reactants' complex. None is on the paths above.", "list": [{"between": ["the products' complex", "an intermediate with the bond whole, and a new group other than water on the metal"], "is_a_saddle": true, "energy_kJ_per_mol": -2.3, "changing_bonds_ang": ["O–Ta 3.05", "O–H 1.02", "O–H 1.55"]}, {"between": ["intermediate 1", "an intermediate with the bond whole, and a new group other than water on the metal"], "is_a_saddle": true, "energy_kJ_per_mol": 14.3, "changing_bonds_ang": ["O–H 1.51", "O–H 1.37", "O–H 1.10", "O–H 1.05"]}]}, "starts_in_the_search": 10779, "doubts": ["Some of these results are doubtful; see the notes after them."], "series": ["MO(OH)₂–OMO(OH)₂, in which what changes is the element M", "TaO(OH)₂–OTaO(OH)₂ with each etchant"], "structures_ang": {"the separate cluster": ["O -0.142 1.440 -2.378", "Ta -0.532 1.682 -0.681", "O -2.404 2.093 -0.513", "O 0.510 3.146 0.005", "O -0.118 0.062 0.274", "Ta 0.558 -1.716 0.570", "O 1.246 -2.305 -0.937", "O -0.866 -2.887 1.118", "O 1.922 -1.690 1.924", "H -3.028 2.115 -1.255", "H 1.171 3.635 -0.509", "H -1.169 -3.655 0.610", "H 2.852 -1.922 1.772"], "the reactants' complex": ["O -0.723 3.049 1.645", "Ta -0.181 1.359 1.588", "O 1.750 1.470 1.765", "O -0.460 0.708 3.429", "O -0.075 0.845 -0.289", "Ta -0.250 -0.403 -1.770", "O -0.565 0.563 -3.222", "O -0.112 -2.240 -2.470", "O -2.066 -0.825 -0.994", "F 3.285 0.741 -0.252", "O -2.123 0.322 1.303", "O 1.844 -0.502 -1.618", "H 2.356 1.212 1.024", "H -0.449 -0.237 3.645", "H 0.127 -2.996 -1.913", "H -2.539 -1.627 -1.257", "H -2.221 -0.206 0.441", "H -2.496 -0.196 2.033", "H 2.326 -1.157 -2.143", "H 2.571 0.121 -0.945"], "saddle 1": ["O -2.078 -2.531 0.096", "Ta -0.639 -1.592 0.535", "O 0.584 -3.105 0.893", "O -1.118 -1.181 2.399", "O -1.178 0.247 -0.130", "Ta -0.708 2.045 -0.436", "O 1.362 -0.338 1.173", "O -0.771 2.640 -2.292", "O 0.910 2.243 0.291", "F 0.896 0.562 -2.366", "O 0.364 -1.538 -1.386", "O -1.958 3.153 0.518", "H 1.530 -2.971 1.044", "H -0.498 -0.654 2.924", "H -0.165 2.123 -2.862", "H 1.318 0.613 0.899", "H 1.087 -2.169 -1.521", "H 0.627 -0.587 -1.852", "H -1.752 3.719 1.279", "H 2.187 -0.680 0.796"], "intermediate 1": ["O 0.706 3.417 0.330", "Ta -0.165 1.935 -0.131", "O 0.557 1.182 -1.871", "O -1.536 1.397 1.283", "O 0.886 0.491 0.697", "Ta 1.022 -1.417 1.002", "O 1.474 -1.493 2.718", "O 2.806 -1.738 0.251", "O -1.172 -1.166 1.327", "F 0.378 -3.272 0.754", "O -1.668 2.724 -1.162", "O 0.315 -1.408 -1.283", "H 0.193 1.555 -2.687", "H -2.425 1.770 1.189", "H 2.909 -1.715 -0.713", "H -1.451 -0.194 1.408", "H -1.597 -1.675 2.034", "H -2.355 2.168 -1.558", "H 0.435 -0.504 -1.689", "H 0.688 -2.056 -1.898"], "saddle 2": ["O -0.764 0.040 1.756", "Ta -0.789 1.711 0.213", "O -1.235 2.714 1.858", "O -2.016 0.562 -0.731", "O 0.898 1.231 -0.067", "Ta 1.208 -1.658 -1.069", "O 2.846 -0.707 -0.516", "O -0.801 -1.717 -1.358", "O 0.684 -1.932 0.875", "F 1.167 -0.627 -2.750", "O -0.997 3.290 -0.905", "O 1.842 -3.237 -1.544", "H -1.045 2.333 2.728", "H -1.625 -0.281 2.065", "H -1.272 -2.416 -0.880", "H 1.417 -2.108 1.485", "H -1.639 -0.321 -1.017", "H -0.272 3.704 -1.395", "H 2.624 0.189 -0.201", "H -0.231 -0.769 1.454"], "the products' complex": ["O -0.790 -1.504 1.166", "Ta -1.857 -0.394 0.273", "O -3.163 0.157 1.630", "O -3.131 -1.476 -0.763", "O -1.147 1.386 0.103", "Ta 2.434 0.353 0.402", "O 4.186 0.456 0.145", "O 1.928 -1.482 0.788", "O 1.477 2.127 0.212", "F 2.376 0.800 2.332", "O -0.709 -0.637 -1.639", "O 1.766 0.090 -1.496", "H -3.648 -0.496 2.157", "H -3.546 -1.139 -1.571", "H 0.960 -1.614 0.955", "H 1.603 2.751 0.943", "H 1.933 0.805 -2.130", "H -0.740 -1.523 -2.032", "H 0.269 -0.352 -1.615", "H -0.203 1.691 0.142"]}, "notes_on_the_results": {"doubts": ["The highest point of the climb is the products' complex, and no saddle, so the barrier is only a rough one."]}, "run_times": ["search by a learned potential (OrbMol-v2) plus a model of solvation, 5 runs (7 to 20 atoms): 68 to 1,611 s each on 16 vCPUs (AMD EPYC, Intel Xeon).", "convergence of saddles, with the descents to their ends, by B3LYP-D4 in C-PCM water, in PySCF, 6 runs (20 atoms): 464 to 994 s each on 8 vCPUs (AMD EPYC, Intel Xeon).", "relaxation of the lowest candidates by B3LYP-D4 in C-PCM water, in PySCF, 4 runs (13 to 20 atoms): 430 to 503 s each on 8 vCPUs (AMD EPYC).", "vibrations by B3LYP-D4 in C-PCM water, in PySCF, 6 runs (13 to 20 atoms): 232 to 738 s each on 16 vCPUs (AMD EPYC).", "def2-TZVPD single points in PySCF, in four functionals in SMD water, and in ωB97M-V also in C-PCM and a vacuum, 14 runs (2 to 20 atoms): 11 to 1,568 s each on 4 vCPUs (AMD EPYC, Intel Xeon).", "search by a learned potential (OrbMol-v2) plus a model of solvation, 4 runs (2 to 8 atoms): 11 to 398 s each on 4 vCPUs (AMD EPYC).", "relaxation of the lowest candidates by B3LYP-D4 in C-PCM water, in PySCF, 4 runs (2 to 8 atoms): 12 to 116 s each on 4 vCPUs (AMD EPYC, Intel Xeon).", "vibrations by B3LYP-D4 in C-PCM water, in PySCF, 4 runs (2 to 8 atoms): 7 to 147 s each on 4 vCPUs (AMD EPYC, Intel Xeon)."]}